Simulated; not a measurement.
{"formula": "SrSmCuS3", "space_group": "Pnma", "property": "surface energy and band edges", "of": {"face": "(1 0 0)", "termination": "S, with Sm at 0.72 Å and S at 1.61 Å beneath it as cut"}, "method": {"name": "r²SCAN on a slab, with HSE06 for the band edges that are marked so", "program": "our DFT code", "known_error": "In our tests on ten faces, ionisation energies were on average 0.4 eV off in HSE06 and 0.8 in r²SCAN, and up to 1.1 and 1.7 too low (MgO), and seven faces' affinities 0.3 and 0.4 eV off on average, and up to 0.9 and 1.2; the surface energy is untested."}, "notes": ["The band edges are the crystal's own, and leave out the face's states in the gap.", "The cut isn't flat, but goes round some atoms.", "The cut breaks 7.8 Sr–S (3.08 Å), 3.9 Cu–S (2.33 Å) and 3.9 Sm–S (2.81 Å) bonds per nm², besides 7.8 Sm–Cu (3.33 Å) contacts, for the two new faces together.", "The band edges leave out the 4f levels of Sm, which may really lie in the gap and set the ionisation energy or the affinity.", "The slab is bare and stoichiometric. A learned potential (PET-OMat) chose its cut and starting positions, from which r²SCAN relaxed it, with its middle held. A reconstruction may have been missed.", "The remaining notes are on the crystal's structure and ground state.", "Sm is calculated as trivalent, with its 4f electrons held in the core, so their moment and levels are left out. Its PAW file is pslibrary's, regenerated with an added f projector that was set by agreement with VASP.", "Sm's empty 4f level may really lie below the conduction band, and narrow the gap.", "r²SCAN puts Cu's and Ag's filled d levels too high, so such a compound's gap is typically 0.6 to 1.1 eV too narrow, and can close."], "caution": "The crystal's structure or ground state is in some doubt; see the notes after the results.", "structure": {"cell": {"a": 10.491, "b": 3.974, "c": 12.983}, "sites": [["Sr", "4c", 0.2154, 0.25, 0.0027], ["Sm", "4c", 0.4813, 0.25, 0.7638], ["Cu", "4c", 0.2688, 0.25, 0.2766], ["S", "4c", 0.1031, 0.25, 0.3952], ["S", "4c", 0.2374, 0.25, 0.6738], ["S", "4c", 0.4501, 0.25, 0.3802]], "relaxed_in": "r²SCAN", "starting_structure": "a measured one from the Crystallography Open Database", "slab": {"atoms": 48, "thickness_A": 21.0, "surface_cell": {"a": 3.97, "b": 12.98, "gamma": 90.0}}}, "values": {"surface_energy_J_per_m2": 0.73, "ionisation_energy_eV": 5.27, "electron_affinity_eV": 3.82, "ionisation_energy_hse06_eV": 5.85, "electron_affinity_hse06_eV": 3.7, "gap_at_face_eV": 1.18, "filled_surface_states_above_valence_top_eV": 0.27, "tensile_surface_stress_averaged_over_directions_N_per_m": -0.1, "outer_atoms_move_out_from_slab_middle_A": {"S": -0.27}}, "ground_state": {"method": "r²SCAN", "program": "our DFT code", "energy_above_hull_meV_per_atom": 0, "magnetic_order_without_4f_moments": "none"}, "notes_on_the_results": {"notes": ["The remaining notes are on the crystal's structure and ground state.", "Learned potentials relaxed some other structures of this formula and put them higher, and DFT didn't calculate them, so one may still be lower."]}, "run_times": {"this_property": ["The learned potential PET-OMat, first guess at the structure, which DFT may not use (24 atoms): 7 s on 4 vCPUs (AMD EPYC).", "The learned potential PET-OMat, screening and relaxations of candidate slabs, 3 runs (at most 128 atoms): from 50 s (1 face) to 7.3 min (14 faces) on 16 vCPUs (AMD EPYC), summing to 9.2 min.", "Our DFT code, r²SCAN relaxation in a fixed cell, 6 runs (cell with vacuum): from 20 s (48 atoms, 6 k-points, 6 steps) to 2.3 min (72 atoms, 12 k-points, 7 steps) on 16 vCPUs, summing to 5.3 min.", "Our DFT code, r²SCAN single point, 8 runs: from 10 s (48 atoms, 5 k-points, cell with vacuum) to 2.4 min (96 atoms, 6 k-points, cell with vacuum) on 16 vCPUs, summing to 6.0 min.", "Our DFT code, r²SCAN single point, 4 runs: from 17 s (24 atoms, 4 k-points, cell with vacuum) to 67 s (48 atoms, 12 k-points) on 4 vCPUs (Intel Xeon), summing to 3.1 min.", "Our DFT code, r²SCAN single point with band energies, 3 runs (cell with vacuum): from 63 s (48 atoms, 12 k-points, bands at 21 k-points) to 2.8 min (96 atoms, 6 k-points, bands at 17 k-points) on 16 vCPUs, summing to 5.4 min.", "Our DFT code, r²SCAN single point with band energies, 2 runs (24 atoms, bands at 1 k-point): 23 s (12 k-points) and 30 s (32 k-points) on 4 vCPUs (Intel Xeon).", "Our DFT code, HSE06 single point (24 atoms, 32 k-points): 2.9 min on 32 vCPUs (AMD EPYC).", "Our DFT code, HSE06 single point, 3 runs (cell with vacuum): from 3.1 min (24 atoms, 4 k-points) to 4.0 h (48 atoms, 5 k-points) on 16 vCPUs, summing to 4.5 h.", "Together these used 80 vCPU-hours.", "These runs were for 3 cuts of its faces together."]}}